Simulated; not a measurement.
{"formula": "HgTe", "space_group": "F-43m", "property": "optical response and colour of a metal", "method": {"name": "r²SCAN+rVV10", "program": "dft", "known_error": "In our tests on 21 metals, its reflectance near 633 nm missed the measured one by 4 percentage points in the median, but by 19 to 28 in copper, TiN and AuAl₂, and in an earlier test by 38 in VN."}, "notes": ["The spectrum is that of independent particles, without local fields or spin–orbit coupling. The free electrons' damping isn't calculated, but taken as 0.1 eV. The transitions between bands are smeared by 0.1 eV, and their lifetimes, which would smooth peaks and dips, are left out.", "A reflectance is a flat surface's at normal incidence, and the colour is that of its mirror reflection in daylight. They and ε are means over polarisations. The film is free-standing and has that mean ε, and the sunlight is AM1.5G. The sphere is far smaller than the wavelength, and a value for a range is a mean over photon energy."], "caution": "Some of these results are doubtful; see the notes after them.", "values": {"unscreened_plasma_energy_of_free_electrons_eV": null, "lowest_plasmon_eV": null, "interband_onset_eV": null, "reflectance_percent": {"450 nm": 33, "550 nm": 38, "633 nm": 42, "650 nm": 42}, "permittivity_at_633_nm": {"ε1": 11, "ε2": 14}, "interband_ε2": {"0.5 eV": 4.3, "0.75 eV": 4.3, "1 eV": 4.5, "1.25 eV": 5.1, "1.5 eV": 6.4, "2 eV": 14, "3 eV": 7.5, "5 eV": 7.5}, "colour_CIELAB": {"L*": 68, "a*": 1, "b*": 7, "C*": 7}, "sunlight_absorbed_by_an_opaque_piece_percent": 64, "daylight_through_a_10_nm_film_percent": 36, "absorption_of_a_small_sphere_in_water_um2_per_um3": {"400 to 700 nm": 14, "700 to 1350 nm": 2.5}, "mean_interband_ε2_from_800_to_2500_nm": 4.8}, "structure": {"cell": {"a": 6.526}, "sites": [["Hg", "4a", 0, 0, 0], ["Te", "4c", 0.25, 0.25, 0.25]], "relaxed_in": "r²SCAN+rVV10", "starting_structure": "a measured one from the Crystallography Open Database"}, "measured": ["The measured band gap is 0 eV, a semimetal, at an unstated temperature, taken here to be of the form with space group F-43m (quoted by Martinez, arXiv:1908.08849, 2019).", "A measured gap includes the effects of vibrations and of spin–orbit coupling, which usually narrow it, and an optical one is lower again by the exciton's binding. Where the gap is indirect, a value that isn't said to be direct or indirect may be the lowest direct gap."], "ground_state": {"method": "r²SCAN+rVV10", "program": "dft", "energy_above_hull_meV_per_atom": 0, "magnetic_order": "none"}, "notes_on_the_results": {"notes": ["In this method it is a semimetal, whose few free carriers depend on how the Fermi level is smeared. Their plasma energy comes out about 0.1 eV, which is too rough to count as a value, and the plasmon gets none either.", "Up to 8 eV, the mean ε₂ of the transitions between bands has local peaks of 14 at 2.0 eV, 14 at 4.4 eV and 10 at 6.1 eV. It is already over 1 at 0.3 eV, the lowest energy that is looked at, so no onset is given.", "The absorption of a small sphere of it in water has no strong, clear peak between 0.5 and 5 eV, but rises to 54 μm² per μm³ by 5 eV. The sphere's plasmon needs ε₁ near −3.5 and a small ε₂.", "The remaining notes are on the crystal's structure and ground state.", "The ground state's bands, in r²SCAN+rVV10, touch or overlap only slightly, and that functional can close a real gap."]}, "run_times": {"this_property": ["r²SCAN+rVV10 single point with independent-particle optics (2 atoms, 1,024 k-points, 20 empty bands): 20 s on 4 vCPUs (AMD EPYC)."]}}